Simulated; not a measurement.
{"formula": "C12H8Cl2N2Pb", "space_group": "C2/c", "property": "Bader charges", "method": {"name": "r²SCAN+rVV10, with Bader's analysis of the density", "program": "our DFT code", "known_error": "In our tests on over 100 crystals, our DFT code's and VASP's mean charges of an element differed by 0.01 e in the median, and by about 0.3 e at most, in perchlorates, where our DFT code's match a calculation with all the electrons."}, "notes": ["Sites are numbered by element in the order of the structure's list, and are given only where an element's atoms differ by 0.05 e or more.", "A Bader charge is not an oxidation state: in a salt it's usually smaller, and in an alloy it also counts how the atoms share the space.", "Our own script averages the atoms' charges, and gives any maximum of the density on a bond between two like atoms of a non-metal or metalloid to those atoms.", "The values leave out spin–orbit coupling.", "The remaining notes are on the crystal's structure and ground state.", "Without spin–orbit coupling, the gap in r²SCAN+rVV10 of a halide of Tl or Pb is typically about 10% too narrow."], "values": {"mean_charges_e": {"N": -1.34, "H": 0.11, "Pb": 1.31, "C": 0.16, "Cl": -0.73}, "charges_of_unlike_sites_e": {"C1": -0.04, "C2": 0.52, "C3": -0.01, "C4": 0.55, "C5": -0.03, "C6": -0.02}, "mean_basin_volumes_Å3": {"N": 14.0, "H": 6.5, "Pb": 25.8, "C": 10.1, "Cl": 35.3}}, "structure": {"cell": {"a": 15.591, "b": 10.128, "c": 8.1, "beta": 103.99}, "sites": [["N", "8f", 0.0718, 0.245, 0.3884], ["H", "8f", 0.0676, 0.2061, 0.8685], ["H", "8f", 0.1652, 0.341, 0.5698], ["H", "8f", 0.1838, 0.0828, 0.0695], ["H", "8f", 0.2427, 0.1344, 0.6938], ["Pb", "4e", 0, 0.4532, 0.25], ["C", "8f", 0.037, 0.1145, 0.8145], ["C", "8f", 0.0382, 0.1285, 0.3205], ["C", "8f", 0.0763, 0.0064, 0.3851], ["C", "8f", 0.1421, 0.2448, 0.5187], ["C", "8f", 0.1524, 0.0095, 0.52], ["C", "8f", 0.1851, 0.1289, 0.5878], ["Cl", "8f", 0.1253, 0.4118, 0.048]], "relaxed_in": "r²SCAN+rVV10", "starting_structure": "a measured one from the Crystallography Open Database"}, "ground_state": {"method": "r²SCAN+rVV10", "program": "our DFT code", "energy_above_hull_meV_per_atom": 183, "magnetic_order": "none"}, "notes_on_the_results": {"notes": ["The basins leave out 4% of the cell, where the density is under 0.001 electrons per bohr³."]}, "run_times": {"this_property": ["Our DFT code, r²SCAN+rVV10 single point with Bader charges (50 atoms, 64 k-points): 31 s on 16 vCPUs (AMD EPYC)."]}}